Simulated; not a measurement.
{"formula": "K3Po2", "space_group": "C2/c", "property": "relaxed structure and formation energy", "method": {"name": "r²SCAN+rVV10", "program": "our DFT code", "known_error": "On compounds with a large volume per atom in our tests, it missed measured formation enthalpies by 0.06 eV per atom and volumes by 1.7% on average."}, "notes": ["A learned potential took the relaxation's first steps, and DFT finished it. No distortion of lower symmetry was looked for, except any that an order of spins or orbitals brings, so the crystal may be unstable against one.", "The values with spin–orbit coupling rest on a further run, with no atom moved. All the others leave it out. In our tests on six compounds, our DFT code and VASP differed by 0.01 eV per atom on average in the coupling's effect on the formation energy.", "The hull is built from a list of measured and predicted phases of these elements, in the same method. Most of those were relaxed by a learned potential and then loosely by DFT, which in a few left the potential's cell as it was.", "Without spin–orbit coupling, which lowers free atoms of Tl, Pb, Bi and Po, the cohesive energy is too high.", "The density takes Po's mass number as 209.", "A label such as K1 counts that element's sites, in the structure's order.", "Our list of phases has no other structure of this formula, so none was compared.", "Nearly all the compounds of Po from which the hull is built are copies of like elements' compounds, so a missing competing phase is likelier than usual.", "Polonium has no stable isotope, so this crystal is radioactive."], "caution": "Some of these results are doubtful; see the notes after them.", "structure": {"cell": {"a": 9.519, "b": 9.537, "c": 9.207, "beta": 107.6}, "sites": [["K", "4e", 0, 0.1259, 0.25], ["K", "8f", 0.1984, 0.4373, 0.9812], ["Po", "8f", 0.1274, 0.2283, 0.6375]], "relaxed_in": "r²SCAN+rVV10", "before_relaxation": {"source": "a guess, made by putting other elements into another crystal's structure, with its cell estimated from like compounds, by learned potentials and a fit to DFT's volumes", "space_group": "C2/c", "cell": {"a": 9.534, "b": 9.853, "c": 9.463, "beta": 106.32}, "sites": [["K", "4e", 0, 0.1246, 0.25], ["K", "8f", 0.2027, 0.4351, 0.9853], ["Po", "8f", 0.1266, 0.2293, 0.635]]}}, "values": {"formation_energy_eV_per_atom": -0.969, "energy_above_hull_meV_per_atom": 41, "cohesive_energy_eV_per_atom": 2.5, "band_gap_eV": 0.0, "states_at_fermi_level_per_eV_per_atom": 0.1, "unenhanced_sommerfeld_coefficient_mJ_per_K2_per_mol_of_atoms": 0.23, "density_g_per_cm3": 4.46, "volume_Å3_per_atom": 39.84, "magnetic_order": "none", "formation_energy_with_spin_orbit_eV_per_atom": -0.912, "band_gap_with_spin_orbit_eV": 0.0, "states_at_fermi_level_with_spin_orbit_per_eV_per_atom": 0.13, "dimensions_of_bonding": 3, "is_polar": false, "nearest_neighbours_Å": {"K–Po": 3.54}, "neighbours": {"K1": "6 Po (2 at 3.54, 2 at 3.66 and 2 at 3.84 Å) and 4 K (2 at 3.65 and 2 at 4.10 Å)", "K2": "6 Po (5 at 3.57 to 3.75 and 1 at 4.21 Å) and 4 K at 3.65 to 4.10 Å", "Po": "9 K at 3.54 to 4.21 Å and 2 Po at 3.64 and 3.95 Å"}, "lowest_mixture_of_other_formulas": [{"formula": "K5Po3", "space_group": "I4/mcm", "share_of_atoms": 0.8, "formation_energy_eV_per_atom": -1.041, "structure_is_by_analogy": true}, {"formula": "KPo", "space_group": "Pbam", "share_of_atoms": 0.2, "formation_energy_eV_per_atom": -0.887, "structure_is_by_analogy": true}], "energy_above_that_mixture_meV_per_atom": 41}, "notes_on_the_results": {"notes": ["The states at the Fermi level are averaged over about 0.1 eV. Its bands overlap so little that this average may be what gives it most of them, so they and the Sommerfeld coefficient are only rough.", "The formation energy is relative to bcc K and simple cubic Po.", "The relaxed crystal is itself among the listed phases, one built by analogy with a form of K₃Bi₂.", "No moments survive from a start with parallel spins.", "It has no gap, as the valence and conduction bands overlap, by at least 0.07 eV.", "With spin–orbit coupling it has no gap, as the valence and conduction bands overlap by at least 0.02 eV. Without it there is none, as they overlap by at least 0.07 eV. The two overlaps come from different k-points, so a change in them needn't all be the coupling's.", "Its bands, in r²SCAN+rVV10, touch or overlap only slightly, and that functional can close a real gap."]}, "run_times": {"relaxation_and_ground_state": ["The learned potential PET-MAD, first guess at the structure, which DFT may not use (10 atoms): 11 s on 4 vCPUs (Intel Xeon).", "Our DFT code, r²SCAN+rVV10 single point (10 atoms, 24 k-points, spin-polarised): 2.1 min on 4 vCPUs (Intel Xeon).", "Our DFT code, r²SCAN+rVV10 single point, 2 runs (10 atoms, 96 k-points, light settings): 9 s and 18 s (spin-polarised) on 16 vCPUs (Intel Xeon).", "Our DFT code, r²SCAN+rVV10 relaxation, 2 runs (10 atoms): 84 s (96 k-points, 13 steps) and 84 s (256 k-points, 2 steps) on 16 vCPUs.", "Our DFT code, r²SCAN+rVV10 single point with band energies, 2 runs (10 atoms, 147 k-points): 34 s (bands at 40 k-points) and 36 s (bands at 181 k-points) on 16 vCPUs (Intel Xeon).", "Our DFT code, r²SCAN+rVV10 single point with density of states (10 atoms, 50 k-points, 400-point k-mesh for the density of states): 13 s on 16 vCPUs (AMD EPYC).", "Our DFT code, r²SCAN+rVV10+SOC single point with density of states (10 atoms, 50 k-points, 400-point k-mesh for the density of states): 5.7 min on 16 vCPUs (Intel Xeon).", "Our DFT code, r²SCAN+rVV10+SOC single point with band energies (10 atoms, 50 k-points, bands at 11 k-points): 39 s on 16 vCPUs (AMD EPYC).", "Together these used 3.1 vCPU-hours."]}}